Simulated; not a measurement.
{"formula": "BiInO4", "space_group": "Cmmm", "property": "a calculation that gave no result", "of": {"calculation": "the Boltzmann equation for a metal", "settings": {"spin-orbit": true, "functional": "PBEsol"}}, "method": {"name": "An attempt at harmonic phonons and their coupling to the electrons by linear response in PBEsol, with spin–orbit coupling, and then at the Boltzmann equation", "program": "dft"}, "caution": "The crystal's structure or ground state is in some doubt; see the notes after the results.", "structure": {"cell": {"a": 6.795, "b": 7.052, "c": 3.347}, "sites": [["Bi", "2a", 0, 0, 0], ["In", "2c", 0.5, 0, 0.5], ["O", "4g", 0.303, 0, 0], ["O", "4j", 0, 0.1907, 0.5]], "relaxed_in": "r²SCAN", "starting_structure": "a calculated one from the Open Quantum Materials Database"}, "ground_state": {"method": "r²SCAN", "program": "dft", "energy_above_hull_meV_per_atom": 27, "magnetic_order": "none"}, "notes_on_the_results": {"notes": ["No value is given. The calculation couldn't be completed. There were 2 runs, in which the phonons' mesh, the k-points and the Fermi surface's mesh stood for supercells of the following widths. At 12, 36 and 83 Å, the run couldn't be completed. At 13, 27 and 107 Å, the same happened. For the linear response, the crystal was first relaxed again in PBEsol, where its volume is 0.5% larger. The second relaxation has no spin–orbit coupling.", "The remaining notes are on the crystal's structure and ground state.", "The ground state's bands, in r²SCAN, touch or overlap only slightly, and that functional can close a real gap."]}, "run_times": {"this_calculation": ["PBEsol single point, 3 runs (6 atoms): from 4 s (128 k-points) to 10 s (512 k-points) on 4 vCPUs, summing to 21 s.", "PBEsol relaxation (6 atoms, 216 k-points, 6 steps): 6 s on 4 vCPUs (AMD EPYC).", "PBEsol+SOC DFPT electron–phonon coupling with its ground state, Boltzmann resistivity and Eliashberg equations, stopped by an error, 2 runs (6 atoms): 27 min (432 k-points, 16-point q-mesh) and 80 min (288 k-points, 36-point q-mesh) on 60 vCPUs (Intel Xeon).", "Together these used 107 vCPU-hours."]}}